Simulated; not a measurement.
{"formula": "Mg2Al2Se4S", "space_group": "P-3m1", "property": "lattice thermal conductivity", "of": {"temperature_K": 600}, "method": {"name": "the phonons' Boltzmann equation with three-phonon, four-phonon and isotope scattering, and wave-like tunnelling between branches, on forces from r²SCAN+rVV10", "program": "The DFT code, phono3py 4.13 and FourPhonon 1.3, with our own scripts for the force constants", "known_error": "In our test of r²SCAN+rVV10 near 300 K on 14 crystals of layers or chains, and none of molecules, it was typically a factor of 1.4 from the measured value, and mostly too high."}, "notes": ["The crystal is taken as perfectly ordered, and any mixing of its elements on one kind of site, as in a solid solution, would usually lower the conductivity, and greatly if their masses differ widely.", "The conductivity is a mean over directions, for the perfect lattice as it is at 0 K, whether or not that survives to this temperature.", "The force constants were fitted to the forces in 100 randomly displaced supercells, with Born charges found by perturbation theory with r²SCAN.", "The strongest bonds set the cubic forces' share, which says little of a loosely held atom.", "The carriers' medians are weighted by the heat that each mode carries, and that of the free path needn't be the product of the other two. These medians follow whichever modes still carry the heat, so more scattering can raise them.", "Branches are counted from the lowest at each wavevector.", "The phonons' mesh has 867 wavevectors, and a listed mode's share of the heat is that of all its equivalent wavevectors together. The modes nearest Γ also stand for the longer waves that the mesh misses, so their shares, and those of the lowest frequencies, depend on the mesh. The four-phonon rates are sampled at random, so the lifetime and share of a mode that is scattered mostly that way can be far off.", "Tunnelling between branches is in the conductivity, and is left out of the shares of the heat and of the medians.", "An element's sites are numbered in the order in which the structure lists them.", "Wavevectors q are in the reciprocal axes of the conventional cell.", "The remaining notes are on the crystal's structure and ground state.", "The gap in r²SCAN+rVV10 is typically 20 to 30% too narrow, by our tests."], "caution": "Some of these results are doubtful; see the notes after them.", "values": {"conductivity_W_per_m_K": 2.6, "conductivity_by_axis_W_per_m_K": {"a": 3.6, "b": 3.6, "c": null}, "isotopically_pure_conductivity_W_per_m_K": 2.6, "conductivity_in_100_nm_grains_W_per_m_K": 2.1, "frequency_below_which_heat_is_carried_in_100_nm_grains_cm-1": {"50%": 80, "90%": 139}, "percent_of_heat_by_the_lowest_three_branches_in_100_nm_grains": 35, "lattice_thermal_diffusivity_mm2_per_s": 1.4, "isochoric_heat_capacity_MJ_per_m3_K": 1.8, "heat_carriers": {"median_free_path_nm": 10, "median_speed_km_per_s": 2.4, "median_lifetime_ps": 4.2, "percent_of_heat_capacity_that_carries_half_the_heat": 2.6}, "frequency_below_which_heat_is_carried_cm-1": {"50%": 68, "90%": 130}, "percent_of_heat_by_frequency_cm-1": {"0 to 20": 7, "20 to 40": 22, "40 to 60": 16, "60 to 80": 12, "80 to 100": 15, "100 to 120": 14, "120 to 140": 6, "140 to 160": 2, "160 to 180": 1, "180 to 200": 1, "over 200": 4}, "percent_of_heat_by_branch": {"1": 13, "2": 15, "3": 15, "4": 9, "5": 7, "6": 7, "7 to 27": 35}, "modes_that_carry_the_most_heat": [{"branch": 3, "at": "q = (1/17, 0, 0)", "equivalent_wavevectors": 6, "frequency_cm-1": 31, "speed_km_per_s": 5.1, "lifetime_ps": 22, "percent_of_heat": 5.6}, {"branch": 1, "at": "q = (1/17, 0, 0)", "equivalent_wavevectors": 6, "frequency_cm-1": 13, "speed_km_per_s": 2.4, "lifetime_ps": 47, "percent_of_heat": 2.8}, {"branch": 3, "at": "q = (0, 1/17, 1/3)", "equivalent_wavevectors": 6, "frequency_cm-1": 33, "speed_km_per_s": 4.0, "lifetime_ps": 15, "percent_of_heat": 2.6}, {"branch": 2, "at": "q = (1/17, 0, 0)", "equivalent_wavevectors": 6, "frequency_cm-1": 18, "speed_km_per_s": 2.9, "lifetime_ps": 30, "percent_of_heat": 2.5}, {"branch": 4, "at": "q = (1/17, 1/17, 1/3)", "equivalent_wavevectors": 12, "frequency_cm-1": 51, "speed_km_per_s": 2.9, "lifetime_ps": 17, "percent_of_heat": 1.8}, {"branch": 2, "at": "q = (1/17, 1/17, 1/3)", "equivalent_wavevectors": 12, "frequency_cm-1": 34, "speed_km_per_s": 2.9, "lifetime_ps": 13, "percent_of_heat": 1.8}, {"branch": 3, "at": "q = (1/17, 0, 1/3)", "equivalent_wavevectors": 6, "frequency_cm-1": 33, "speed_km_per_s": 4.0, "lifetime_ps": 14, "percent_of_heat": 1.6}, {"branch": 2, "at": "q = (0, 1/17, 1/3)", "equivalent_wavevectors": 6, "frequency_cm-1": 23, "speed_km_per_s": 2.1, "lifetime_ps": 34, "percent_of_heat": 1.6}], "heat_capacity_weighted_anharmonic_linewidth_percent_of_frequency": 5.3, "cubic_forces_at_classical_thermal_displacements_percent_of_harmonic": 27, "four_phonon_percent_of_heat_carrying_phonons_scattering": 15, "tunnelling_percent_of_conductivity": 8}, "structure": {"cell": {"a": 3.83, "c": 15.908}, "sites": [["Mg", "2d", "1/3", "2/3", 0.0931], ["Al", "2d", "1/3", "2/3", 0.673], ["Se", "2d", "1/3", "2/3", 0.3944], ["Se", "2d", "1/3", "2/3", 0.8165], ["S", "1a", 0, 0, 0]], "relaxed_in": "r²SCAN+rVV10", "starting_structure": "a calculated one, made by putting other elements into a structure from the Materials Project or the Crystallography Open Database and relaxing it with the learned potential PET-OMat"}, "ground_state": {"method": "r²SCAN+rVV10", "program": "dft", "energy_above_hull_meV_per_atom": 29, "magnetic_order": "none"}, "notes_on_the_results": {"notes": ["The lowest value by direction isn't settled, since much of it is tunnelling between modes, which this method overestimates across weakly bound layers or chains. So only the highest counts as a value.", "The conductivity would be 19% higher without four-phonon scattering, and 4% lower in the relaxation-time approximation.", "Our own correction for the longest sound waves, which phono3py's mesh samples poorly, gives 8% of the conductivity.", "The grains' walls are taken to scatter every phonon. The conductivity in grains includes 0.20 W/(m K) of tunnelling, which was calculated again with the walls' scattering added to the modes' widths.", "Tunnelling isn't calculated again for the mean values without four-phonon scattering and with one isotope of each element, but is held at 0.20 W/(m K).", "By the fitted force constants, the lowest optical mode at Γ is 37 cm⁻¹, moving the atoms mostly perpendicular to c, with 76% of its kinetic energy on Se (67% on Se1) and 23% on Al; and the lowest mode of the waves that double the cell, at A, is 14 cm⁻¹, moving the atoms mostly perpendicular to c, with 69% of its kinetic energy on Se (42% on Se2 and 27% on Se1) and 13% on Mg. Under 40 cm⁻¹ the fit can be off by tens of cm⁻¹, and can hide a weak instability. A mode can be low because its atoms are heavy, so these shares needn't show which atom is held most loosely.", "At 600 K its phonons are strongly damped. Heat then also shifts their frequencies, which is left out, and can change the value by a third or more.", "A separate calculation of its harmonic spectrum, by frozen waves, found no imaginary mode at its own wavevectors."]}, "run_times": {"this_property": ["Drawing of randomly displaced supercells: 1 s on 4 vCPUs (AMD EPYC).", "r²SCAN+rVV10 single point, 86 runs: from 5 s (45 atoms, 5 k-points) to 36 s (45 atoms, 24 k-points) on 16 vCPUs (AMD EPYC), summing to 16 min.", "r²SCAN+rVV10 single point, 18 runs (27 atoms): from 13 s (9 k-points) to 19 s (10 k-points) on 4 vCPUs (AMD EPYC), summing to 4.8 min.", "r²SCAN DFPT permittivity and Born charges with their ground state (9 atoms, 98 k-points, further k-points of its own for the field's response): 25 s on 16 vCPUs (AMD EPYC).", "phono3py and FourPhonon, phonon Boltzmann transport with three-phonon scattering and randomly sampled four-phonon processes, after a fit of force constants to given forces (9 atoms, 867 three-phonon q-points): 2.5 min on 16 vCPUs (AMD EPYC).", "Together these used 5.2 vCPU-hours."]}}